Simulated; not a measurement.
{"property": "migration barrier of a dopant or an impurity", "host": "SrTiO3", "host_structure": "tetragonal", "guest": "Pt", "defect": "interstitial Pt", "charge": 2, "unpaired_electrons": 0, "choice_of_charge": "A rough first look in r²SCAN tried the charges +2, +1 and 0, and set aside +1, for which it had no lowest form that held its carriers. This one was taken as the lowest of the rest over part of the gap. It needn't be the stable one at a given Fermi level.", "definition": "The highest point of the lowest path that was found on which the guest can travel without end in at least one direction, counted from the defect's lowest form (a form is a relaxed local minimum), at a fixed charge and spin. As for diffusion in equilibrium, the path needn't pass through that form, though a guest that starts there has to get out of it first. The guest may take a host atom's site while that atom stays beside it (within 3.3 Å for the lowest form, unless the path has a lower one, and about 4.7 Å on the way, or 0.3 Å more in the larger cell). It leaves out the energy to form the defect, and any trapping at others.", "method": "Plane-wave PAW DFT in our DFT code, on the host's r²SCAN lattice, with the supercell fixed and all atoms free. Forms were relaxed from many starts and joined by climbing-image elastic bands, in r²SCAN at 420 eV, in 80 sites with one mean-value k-point. The search then went on from its low forms and hops in 270 sites with one mean-value k-point. In all it took 144 relaxations and 112 bands in r²SCAN. r²SCAN's barrier is from single points on the deciding structures, at 520 eV with 2×2×2 k-points. HSE06's adds to each of those the change from r²SCAN to HSE06 in the 80-site cell, where both relaxed the forms and the bands. HSE06 had no search of its own. The barrier has no spin polarisation. Single points at 420 eV, with the searches' k-points, then tested the lowest form and the highest saddle against r²SCAN's triplet and, if that lay under 2.5 eV above, against a start with opposite spins. Warnings about magnetism can come from those. A charged cell has a uniform background, and no correction, which would nearly cancel in a barrier. There is no zero-point, thermal, spin–orbit or added dispersion term.", "known_errors": "Against measured barriers of interstitials, r²SCAN missed 13 in covalent semiconductors, mostly silicon, by 0.11 eV on average (at worst 0.75 too low); 5 of H, Li and He in TiO₂, SnO₂ and In₂O₃ by 0.42 eV on average (at worst 1.15 too low); and 10 loosely measured ones, most in nitrides, by 0.43 eV on average (at worst 1.15 too low). HSE06 did about as well. None was of a halogen or in HfO₂, ZrO₂ or Al₂O₃, and a measured barrier can include trapping or be along a harder direction. The search can miss a lower form or path. A second one, with other random starts and twice the effort, moved 3 of 97 barriers by over 0.1 eV. VASP, on the same structures, came within 0.02 eV of 18 r²SCAN barriers of closed-shell defects in hosts with a gap, on average, and 0.11 at worst.", "migration_barrier_eV": {"r2SCAN": 3.53, "HSE06": 3.65}, "r2SCAN_barrier_is_for_travel": "in all three dimensions, to within about 0.05 eV", "directions": {"about": "These are r²SCAN's as relaxed, and those by extent count from form A. Directions and planes are in the conventional cell, and stand for their equivalents, which together may span more dimensions than one path does. All but the lowest had a lighter search, and so are upper bounds.", "r2SCAN_barriers_by_extent_of_travel_eV": {"within the (1 -1 0) plane": 3.53, "in all three dimensions": 3.54}}, "path": {"about": "Structures and energies here are r²SCAN's as relaxed, before the final single points, and energies count from form A. A letter stands for all of a form's copies by symmetry, and a hop may be taken either way. Up to five of the lowest forms are listed, with those on the path. Other atoms than those named may lie well off their sites.", "forms": {"A": {"r2SCAN_energy_eV": 0.0, "is": "Pt between the sites. Nearest to the guest are 4 O at 2.02 Å."}, "B": {"r2SCAN_energy_eV": 0.04, "is": "Pt between the sites. Nearest to the guest are 4 O at 2.02 to 2.03 Å."}, "C": {"r2SCAN_energy_eV": 0.09, "is": "Pt between the sites. Nearest to the guest are 4 O at 2.02 Å."}, "D": {"r2SCAN_energy_eV": 0.1, "is": "Pt between the sites. Nearest to the guest are 4 O at 2.02 Å."}, "E": {"r2SCAN_energy_eV": 2.65, "is": "Pt between the sites, with a displaced O atom 1.9 Å from it. Nearest to the guest are 4 O at 1.94 to 2.08 Å and 1 Ti at 2.40 Å."}, "F": {"r2SCAN_energy_eV": 2.66, "is": "Pt between the sites. Nearest to the guest are 4 O at 1.95 to 2.08 Å and 1 Ti at 2.40 Å."}}, "hops": [{"hop": 1, "between": ["F", "A"], "largest_moves": "Pt by 1.2 Å", "r2SCAN_energies_along_it_eV": [2.66, 2.91, 0.5, 0.1, 0.0]}, {"hop": 2, "between": ["E", "F"], "largest_moves": "O by 1.8 Å and Pt by 0.8 Å", "r2SCAN_energies_along_it_eV": [2.66, 2.72, 3.12, 3.53, 2.99, 2.67, 2.66], "is_the_highest": true, "its_moments_or_occupations_change_on_the_way": true}, {"hop": 3, "between": ["C", "E"], "largest_moves": "Pt by 1.4 Å and O by 1.1 Å", "r2SCAN_energies_along_it_eV": [0.09, 0.16, 2.97, 2.7, 2.65]}], "a_sequence_of_hops_that_repeats": [1, 2, 3, 3, 2, 1], "at_the_highest_saddle": "Nearest to the guest are 3 O at 1.90 to 2.03 Å and 1 Sr at 2.35 Å.", "in_HSE06": "Its value is from another path than this one, which comes close in r²SCAN."}, "r2SCAN_as_relaxed_by_sites_in_the_supercell_eV": {"80": 3.56, "270": 3.53, "80, for the larger cell's form and saddle": 3.55}, "structures": {"about": "The cells are the host's r²SCAN ones. The atoms are those within 4.5 Å of the guest, in Å from it, as r²SCAN relaxed them. The saddle needn't lie beside the lowest form.", "space_group": "I4/mcm (140)", "conventional_cell_ang": [[5.518, 0.0, 0.0], [0.0, 5.518, 0.0], [0.0, 0.0, 7.827]], "supercell_ang": [[-16.554, 0.0, 0.0], [0.0, 16.554, 0.0], [8.277, -8.277, -11.741]], "lowest_form": ["Pt 0.00 0.00 0.00", "O 1.43 -1.42 0.13", "O -1.41 -1.45 0.02", "O 1.45 1.41 0.02", "O -1.42 1.44 -0.08", "Sr 0.03 0.01 2.61", "Sr 0.07 -0.04 -2.63", "Ti -2.84 -0.01 -0.07", "Ti 0.04 2.87 -0.07", "Ti 0.04 -2.87 -0.09", "Ti 2.90 -0.01 -0.09", "O -2.63 0.06 2.00", "O 0.10 -2.67 -1.96", "O -0.03 2.64 2.00", "O 2.68 -0.09 -1.97", "O -2.79 -0.09 -1.95", "O 0.10 2.80 -1.96", "O -0.04 -2.84 2.00", "O 2.84 0.06 2.00", "Sr -2.71 2.75 1.93", "Sr -2.71 -2.75 1.94", "O -4.13 1.34 0.01", "O -4.12 -1.38 0.13", "O -1.33 4.14 0.02", "O 1.40 4.13 0.12", "O -1.33 -4.16 -0.11", "Sr -2.71 2.75 -2.04", "Sr 2.79 2.75 1.94", "O 1.40 -4.14 0.00", "Sr 2.79 -2.75 1.95", "Sr -2.71 -2.76 -2.04", "O 4.15 -1.39 0.01", "O 4.17 1.35 -0.11", "O -1.39 1.40 -3.91", "Sr 2.80 2.75 -2.03", "O 1.45 -1.44 3.93", "Sr 2.80 -2.76 -2.03", "O -1.38 -1.42 -4.01", "O -1.37 -1.42 4.02", "O 1.44 1.40 -4.02"], "highest_saddle": ["Pt 0.00 0.00 0.00", "O -0.99 1.05 1.24", "O 1.77 0.55 0.82", "O -1.73 -0.57 -0.89", "Sr 1.13 -1.10 -1.74", "O -0.68 -2.22 1.10", "Ti -2.28 -0.76 1.02", "Ti 0.79 2.31 0.98", "O 0.73 2.30 -1.13", "Sr 0.76 -0.72 2.93", "Sr -2.07 2.12 -1.11", "O -0.52 0.59 -3.09", "O 2.16 -2.18 0.86", "Ti 0.71 -3.42 0.83", "O 0.71 -3.45 -1.10", "Ti 3.53 -0.75 0.81", "Ti 0.75 2.05 -2.99", "O 0.90 2.18 2.86", "O -2.23 -0.79 2.87", "Ti -1.99 -0.70 -3.11", "O -3.64 0.48 0.84", "O 3.51 -0.80 -1.12", "O -0.46 3.67 0.94", "O 2.22 0.71 -3.03", "O -0.64 -2.17 -3.12", "O -3.37 -2.19 0.73", "O 2.30 3.31 0.86", "Sr -1.99 -3.47 -1.11", "Sr 3.50 2.06 -1.14", "Sr -2.11 2.15 2.98", "O -3.30 0.72 -2.91", "O 3.40 -0.66 2.82"]}, "warnings_in_any_run_including_those_set_aside": {"cutoff_below_recommended": "The cutoff of 420 eV is below the recommended 500 eV.", "changed_orbitals": "An atom's p, d or f electrons moved to other orbitals or atoms between two SCF runs.", "lost_moment": "An atom or the cell lost its initial magnetic moment.", "changed_spin": "The magnetic moment of an atom or the cell changed by 0.1 Bohr magnetons between two SCF runs.", "neb_electronic_states": "The barrier may be based on energies from two different electronic states.", "neb_end_point": "The first end point is at least 0.051 eV higher than another geometry on the same side of the energy maximum, so the barrier from this end point is underestimated."}, "run_times": ["a first look at one charge, with several r²SCAN relaxations side by side, in our DFT code (81 atoms): 363 s on 16 vCPUs (AMD EPYC).", "a stretch of the search, which is many r²SCAN relaxations and elastic bands, in our DFT code, 8 runs (81 to 271 atoms): 2,387 to 9,630 s each on 16 vCPUs (AMD EPYC).", "r²SCAN single point, in our DFT code, 2 runs (81 atoms): 20 to 24 s each on 16 vCPUs (AMD EPYC).", "r²SCAN single point, at the higher cutoff and on the finer mesh, in our DFT code, 6 runs (271 atoms): 396 to 447 s each on 16 vCPUs (AMD EPYC).", "relaxations in r²SCAN and then in HSE06, in our DFT code, 3 runs (81 atoms): 54 to 96 s each on 16 vCPUs (AMD EPYC).", "elastic bands in r²SCAN and then in HSE06, with their ends' relaxations, in our DFT code, 3 runs (81 atoms): 565 to 637 s each on 16 vCPUs (AMD EPYC).", "HSE06 single point, in our DFT code (81 atoms): 55 s on 16 vCPUs (AMD EPYC).", "r²SCAN single points that test a closed shell against spin-polarised states, in our DFT code (271 atoms): 687 s on 16 vCPUs (AMD EPYC).", "r²SCAN and HSE06 single points that test a closed shell against spin-polarised states, in our DFT code, 2 runs (81 atoms): 186 to 190 s each on 16 vCPUs (AMD EPYC)."]}